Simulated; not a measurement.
{"title": "the dangling bond of (*Si)₂(*SiF)Si• taking Br from Br₂, on Si(100)-(2×1), with one F on each dimer atom", "sort": "a dangling bond's halogenation", "process": "chemical etching, by neutral molecules or atoms in a vacuum, with no ions, light or solvent", "equation": "(*Si)₂(*SiF)Si• + Br₂(g) → (*Si)₂(*SiF)SiBr + Br(g)", "notation": "A star marks an atom that is bound to the rest of the solid, a dot a dangling bond, and (g) one molecule or atom in the gas.", "surface": "Si(100)-(2×1), with one F on each dimer atom. On the reacting Si atom, F was taken off, which leaves a dangling bond.", "molecules": ["Br₂, bromine"], "series": [{"series": "A dangling bond takes a halogen from a molecule (the surface: Si(100)-(2×1), with one F on each dimer atom; the site: 1; the atom's end groups: none; the atom's bonds to the solid: 3)", "what_changes": "the etchant", "here": "Br₂"}, {"series": "A dangling bond takes a halogen from a molecule (the etchant: Br₂; the atom's end groups: none; the atom's bonds to the solid: 3)", "what_changes": "the surface and its site", "here": "Si(100)-(2×1), with one F on each dimer atom; site 1; (*Si)₂(*SiF)Si"}], "method": {"slab": "The slab was cut from the bulk crystal, with 7 atomic layers and an H-capped back. The lowest 2 layers and their H are held. For this record DFT relaxed all but the 32 held atoms of the slab's 79 (Si₅₆H₁₆F₇), in a periodic cell of 10.87 by 10.87 Å at 90° (1.18 nm²) that is 27.5 Å high. The cell's sides and the held atoms' places were set beforehand, with our DFT code, another plane-wave PAW code.", "dft": "Plane-wave PAW DFT in VASP 6.6.1, with a cutoff of 500 eV, a 2×2 mesh of k-points shifted from Γ by 0.5 and 0.5 of a step, Gaussian smearing of 0.01 eV and a dipole correction. Each gas is one molecule in a box, at the same cutoff. The PAW datasets are VASP's Br_GW, F_GW_new, H_GW and Si, whose projectors are applied in real space on slabs. Structures were converged on r²SCAN+rVV10's own forces, to 0.03 eV/Å unless a doubt says otherwise, by our optimiser, in which a learned potential only chooses the next point. Each energy is then a single point from a fresh start, with its total moment held at a whole number. Where a closed shell on a slab had orbitals that polarise easily, or a narrow gap, a start with opposed moments was tried too, and a triplet if that won, if the gap was narrow or, in r²SCAN+rVV10, if one atom had filled and empty levels close together. A molecule with a small gap was tried at other total moments. Other methods began from r²SCAN+rVV10's moments, and on a slab kept an open shell's total. The lowest state is given, and that search can miss a lower one. The values in HSE06-D3(BJ), rev-vdW-DF2 and RPBE are such single points on r²SCAN+rVV10's structures, and not those methods' own minima or saddles. RPBE has no dispersion term, so can put a state that dispersion binds, as it does a large adsorbed molecule, far too high. Short launches in RPBE start each run, seed its spins, and print the charges of r²SCAN+rVV10's orbitals, which they then hold still. Their energies and forces, of which VASP can warn, aren't used. HSE06's exact exchange is on VASP's coarser grid (PRECFOCK = Fast), which by an estimate puts about 1% of such cases off by 0.02 to 0.05 eV, or over 10% of a small value.", "search": "Paths were searched with the potential PET-MAD (PET-MAD-S 1.6, learned from r²SCAN without spin), with D3(BJ) added. From 1 choice of reacting atoms it relaxed 112 poses with the bonds half made, tried to climb from 21 of them to saddles, and drove the bonds from 10 other starts, and found 10 paths, repeats included. One of the lowest paths was then tried in DFT. A lower path, or another reaction altogether, may exist. Any barrier between the gas and the path's start wasn't searched for in DFT. Beside those counts, a second search from 40 new starts, with another learned potential, offered DFT no further path. The lowest product was also sought by a second search, from new starts.", "zero_point_terms": "They are harmonic, from the vibrations of 6 atoms at and around the reacting bonds, with all the others held. DFT's are from central differences of 0.03 Å, which soften the turning of an X–H, so that a free H₂'s or HF's reads up to about 200i cm⁻¹. "}, "known_errors": ["For five abstractions of H from silanes and germane by H or Br atoms in the gas, whose measured activation energies are 0.03 to 0.22 eV, r²SCAN+rVV10 and HSE06-D3(BJ) gave no barrier, and CCSD(T) on r²SCAN+rVV10's paths was 67% too low, so all missed our mark. These checks, and any counts of repeated searches, are from calculations in our DFT code, another code. The quickest 26 of 28 steps that were searched afresh in both codes had the same sort of outcome, though in one a search found only a part of the path. Their r²SCAN+rVV10 barriers and other energies differed by a mean 0.018 eV (under 2%), and by at most 0.05 eV but for two reaction energies (0.13 and 0.28 eV), whose searches probably found different products. The other 2 weren't compared.", "In a random 44 steps with a whole barrier, a harder search from another seed moved that by a mean 0.04 eV (3%), and lowered no highest saddle by over 0.05 eV, but in two it found only a barrier 0.3 or 0.5 eV (5 or 48%) higher. Of eight with a partial or stray path, it lowered one by 1.05 eV (75% of those barriers' mean). Of 11 with no barrier, it gave a saddle in one. ", "Energies are electronic ones, extrapolated to no smearing, with no zero-point, thermal or entropy terms and no spin–orbit coupling. They hold for this slab and coverage, and the slab's size wasn't varied for this case."], "doubts": ["Semilocal DFT spreads an unpaired electron too widely, which usually lowers a radical's barriers, and can remove them.", "Spin–orbit coupling is left out. It would lower the freed halogen atom, so the reaction energy is too high, and more so for Br than for Cl.", "Some of these results are doubtful; see the notes after them."], "reacting_bonds": {"mechanism_searched": "The reacting Si atom takes Br from the molecule, whose rest leaves as a radical.", "site_and_mechanism": "directly", "bonds_to_form": ["Si49–Br80"], "bonds_to_break": ["Br80–Br81"]}, "outcome": "No barrier was found along this path. DFT followed it downhill to the reacted state. It starts 0.17 eV below the reactants apart, with the gas's nearest atom 3.7 Å from one of the surface's. The step's largest rise is from the path's end to the products apart.", "values": [{"quantity": "barrier from the path's start to its end", "definition": "No saddle was found, in r²SCAN+rVV10. The other methods didn't test that.", "eV": {"r²SCAN+rVV10": 0.0}}, {"quantity": "largest rise, with further reactions", "definition": "Each method's own largest rise from one state to a later one, between the reactants and the products, among the states that it calculated. In r²SCAN+rVV10 it's from the path's end to the products apart. It isn't that of the equation as written, since other bonds have changed too (in the path's end, Si53–Br81 formed, and Si50–Si53 parted).", "eV": {"r²SCAN+rVV10": 1.76, "HSE06-D3(BJ)": 1.73, "rev-vdW-DF2": 1.7, "RPBE": 1.09}, "agreement": "The slab's 3 methods with dispersion span 0.06 eV, or 3% of r²SCAN+rVV10's value.", "zero_point_term_to_add_eV": {"r²SCAN+rVV10": -0.02}}, {"quantity": "reaction energy", "definition": "The energy of the products apart less that of the reactants apart. It's negative where the step releases energy. The surface after was relaxed from this path's end, and may not be in its lowest form.", "eV": {"r²SCAN+rVV10": -1.38, "HSE06-D3(BJ)": -1.4, "rev-vdW-DF2": -1.2, "RPBE": -1.03}, "agreement": "The slab's 3 methods with dispersion agree on the sign, and span 0.20 eV, or 14% of r²SCAN+rVV10's value. RPBE, without dispersion, has the same sign as r²SCAN+rVV10.", "zero_point_term_to_add_eV": {"r²SCAN+rVV10": 0.01}}, {"quantity": "reaction energy before anything leaves, with further reactions", "definition": "The energy of the path's end less that of the reactants apart. It isn't that of the equation as written, since other bonds have changed too (in the path's end, Si53–Br81 formed, and Si50–Si53 parted).", "eV": {"r²SCAN+rVV10": -3.15, "HSE06-D3(BJ)": -3.13, "rev-vdW-DF2": -2.9, "RPBE": -2.12}, "agreement": "The slab's 3 methods with dispersion agree on the sign, and span 0.25 eV, or 8% of r²SCAN+rVV10's value. RPBE, without dispersion, has the same sign as r²SCAN+rVV10.", "zero_point_term_to_add_eV": {"r²SCAN+rVV10": 0.03}}, {"quantity": "desorption energy of what leaves, with further reactions", "definition": "The energy of the products apart less that of the path's end. It includes the surface's relaxation afterwards, and no barrier to it was searched for. It isn't that of the equation as written, since other bonds have changed too (in the path's end, Si53–Br81 formed, and Si50–Si53 parted).", "eV": {"r²SCAN+rVV10": 1.76, "HSE06-D3(BJ)": 1.73, "rev-vdW-DF2": 1.7, "RPBE": 1.09}, "agreement": "The slab's 3 methods with dispersion agree on the sign, and span 0.06 eV, or 3% of r²SCAN+rVV10's value. RPBE, without dispersion, has the same sign as r²SCAN+rVV10.", "zero_point_term_to_add_eV": {"r²SCAN+rVV10": -0.02}}], "notes": ["A separate search over sites and conformers found no product of this equation alone that lies more than 0.05 eV below this path's."], "states": {"about": "All of these are r²SCAN+rVV10's, unless a key names another method. An atom's number is its place in the cell, and a bonded neighbour is any atom within about 1.3 times the sum of the covalent radii, which at a saddle can be a mere contact. Energies count from the surface before the step, with any arriving gas far away. An atom's moment is that within its Voronoi cell. A slab's gap and edges are those of the whole thin slab at its k-points, surface states and underside included, so they aren't the material's own. Those points omit Γ, so they can overstate even the slab's gap, and serve only to compare states. Where a molecule has no bound empty level, its LUMO is a state of its box. The dipole is the whole cell's, and is positive where its positive end is on top. Bader's charges are left out where their basins were doubtful, and on a slab with covalent bonds between like atoms, where their signs can mislead. Hirshfeld's are on another scale, and are usually several times smaller. ", "in_order": [{"state": "the surface before the step", "is": "a minimum", "bonded_neighbours_Å": {"Si49": "Si41 2.34, Si48 2.34, Si52 2.40"}, "hirshfeld_charges_e": {"Si49": 0.04}, "moments_muB": {"cell": 1.0, "Si49": 0.66}, "gap_eV": {"r²SCAN+rVV10": 1.09, "HSE06-D3(BJ)": 1.44}, "band_edges_from_the_vacuum_eV": {"r²SCAN+rVV10": {"highest_filled": -6.46, "lowest_empty": -5.38}, "HSE06-D3(BJ)": {"highest_filled": -6.73, "lowest_empty": -5.29}}, "dipole_e_Å": -0.9}, {"state": "the arriving gas", "is": "a molecule of Br₂", "lengths_Å": {"Br80–Br81": 2.29}, "bonded_neighbours_Å": {"Br80": "Br81 2.29", "Br81": "Br80 2.29"}, "hirshfeld_charges_e": {"Br80": 0.0, "Br81": 0.0}, "homo_lumo_gap_eV": {"r²SCAN+rVV10": 2.64, "HSE06-D3(BJ)": 3.7}}, {"state": "the path's start", "is": "no minimum, but the point from which DFT's free relaxation began, as the potential's search placed it", "energy_eV": -0.17, "lengths_Å": {"Si49–Br80": 3.89, "Br80–Br81": 2.3}}, {"state": "the path's end", "is": "a minimum", "energy_eV": -3.15, "lengths_Å": {"Si49–Br80": 2.22, "Br80–Br81": 4.84}, "bonded_neighbours_Å": {"Si49": "Br80 2.22, Si48 2.35, Si41 2.35, Si52 2.42", "Br80": "Si49 2.22", "Br81": "Si53 2.23"}, "hirshfeld_charges_e": {"Si49": 0.08, "Br80": -0.04, "Br81": -0.01}, "moments_muB": {"cell": 1.0, "Si50": 0.55}, "gap_eV": {"r²SCAN+rVV10": 0.98, "HSE06-D3(BJ)": 1.38}, "dipole_e_Å": -0.8, "other_bonds_since_the_reactants": "Si53–Br81 formed, and Si50–Si53 parted"}, {"state": "the surface after the step", "is": "a minimum", "lengths_Å": {"Si49–Br80": 2.22}, "bonded_neighbours_Å": {"Si49": "Br80 2.22, Si41 2.35, Si48 2.35, Si52 2.42", "Br80": "Si49 2.22"}, "hirshfeld_charges_e": {"Si49": 0.08, "Br80": -0.04}, "gap_eV": {"r²SCAN+rVV10": 1.44, "HSE06-D3(BJ)": 1.89}, "band_edges_from_the_vacuum_eV": {"r²SCAN+rVV10": {"highest_filled": -6.63, "lowest_empty": -5.19}, "HSE06-D3(BJ)": {"highest_filled": -6.98, "lowest_empty": -5.09}}, "dipole_e_Å": -0.93}, {"state": "the leaving gas", "is": "an atom of Br", "bonded_neighbours_Å": {"Br81": "none"}, "hirshfeld_charges_e": {"Br81": 0.0}, "moments_muB": {"molecule": 1.0, "Br81": 1.0}}]}, "structures": {"about": "Positions in Å of the reacting groups and the atoms that hold them, with the vacuum along +z. The minima and saddles are r²SCAN+rVV10's. The slab is periodic in its plane, so two bonded atoms may be printed a cell apart.", "the path's start": "Si41 4.13 6.73 13.75; Si48 1.42 4.03 13.74; Si49 3.25 4.91 14.93; Si52 4.94 3.21 14.93; Si53 7.65 5.94 14.94; Br80 3.93 5.35 18.73; Br81 5.43 5.84 20.41", "the path's end": "Si41 4.09 6.74 13.70; Si48 1.41 4.01 13.73; Si49 3.21 4.94 14.93; Si52 4.92 3.22 14.94; Si53 8.25 5.35 15.03; Br80 2.68 5.52 17.01; Br81 7.48 6.11 16.97"}, "notes_on_the_results": {"doubts": ["By the path's end, Si53–Br81 formed, and Si50–Si53 parted too. The equation doesn't show that, and the energies include it."]}, "run_times": ["r²SCAN+rVV10 relaxation in VASP, with the learned potential PET-MAD choosing the steps (79 atoms): 1,381 s on 16 vCPUs (AMD EPYC).", "r²SCAN+rVV10 single point in VASP, after a rough start in RPBE, 9 runs (79 to 81 atoms): 349 to 754 s each on 32 vCPUs (AMD EPYC, Intel Xeon).", "search for the step's paths with the learned potential PET-MAD and D3(BJ) (81 atoms): 781 s on 16 vCPUs (AMD EPYC).", "starts for a second search with the learned potential PET-MAD and D3(BJ) (81 atoms): 321 s on 8 vCPUs (AMD EPYC).", "searches for saddles and their ends with a learned potential, and not DFT (81 atoms): 26 s on one shared H100.", "r²SCAN+rVV10 relaxation in VASP, with the learned potential PET-MAD choosing the steps, 6 runs (79 to 81 atoms): 493 to 5,136 s each on 32 vCPUs (AMD EPYC).", "r²SCAN+rVV10 relaxation of a molecule in VASP, with the learned potential PET-MAD choosing the steps, 2 runs (1 to 2 atoms): 99 to 223 s each on 8 vCPUs (AMD EPYC).", "r²SCAN+rVV10 single point of a molecule in VASP, after a rough start in RPBE, 2 runs (1 to 2 atoms): 199 to 435 s each on 8 vCPUs (AMD EPYC).", "r²SCAN+rVV10 search for saddles and their ends in VASP, with the learned potential PET-MAD choosing the steps (81 atoms): 5,372 s on 32 vCPUs (Intel Xeon).", "search for the lowest product with the learned potential PET-MAD and D3(BJ) (81 atoms): 81 s on 16 vCPUs (Intel Xeon).", "first guesses at the step's saddles with the learned potential PET-MAD and D3(BJ) (81 atoms): 372 s on 16 vCPUs (AMD EPYC).", "relaxations with a learned potential, and not DFT (80 atoms): 10 s on one shared H100.", "checks of the proposed structures with the learned potential PET-MAD and D3(BJ) (81 atoms): 30 s on 8 vCPUs (AMD EPYC).", "rev-vdW-DF2 single point of a molecule in VASP, after a rough start in RPBE, 2 runs (1 to 2 atoms): 129 s each on 8 vCPUs (Intel Xeon).", "RPBE single point of a molecule in VASP, after a rough start in RPBE, 2 runs (1 to 2 atoms): 41 to 75 s each on 8 vCPUs (AMD EPYC, Intel Xeon).", "HSE06-D3(BJ) single point of a molecule in VASP, after a rough start in RPBE, 2 runs (1 to 2 atoms): 54 to 101 s each on 8 vCPUs (Intel Xeon).", "rev-vdW-DF2 single point in VASP, after a rough start in RPBE, 2 runs (79 to 81 atoms): 278 to 308 s each on 32 vCPUs (AMD EPYC).", "RPBE single point in VASP, after a rough start in RPBE, 2 runs (79 to 81 atoms): 193 to 201 s each on 32 vCPUs (AMD EPYC).", "HSE06-D3(BJ) single point in VASP, after a rough start in RPBE, 3 runs (79 to 81 atoms): 651 to 1,824 s each on 32 vCPUs (AMD EPYC).", "rev-vdW-DF2 single point in VASP, after a rough start in RPBE (80 atoms): 282 s on 16 vCPUs (AMD EPYC).", "RPBE single point in VASP, after a rough start in RPBE (80 atoms): 147 s on 16 vCPUs (Intel Xeon).", "r²SCAN+rVV10 force constants by finite differences in VASP, 3 runs (79 to 81 atoms): 1,998 to 12,694 s each on 32 vCPUs (AMD EPYC, Intel Xeon).", "r²SCAN+rVV10 force constants by finite differences in VASP, 2 runs (1 to 2 atoms): 281 to 319 s each on 8 vCPUs (AMD EPYC)."]}